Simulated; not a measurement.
{"formula": "Si2Se", "space_group": "Cmcm", "property": "Seebeck coefficient against doping and temperature", "of": {"carriers": "holes"}, "method": {"name": "Boltzmann equation at a constant relaxation time, on r²SCAN's bands with spin–orbit coupling and without rVV10", "program": "The DFT code and BoltzTraP2 26.3.1", "known_error": "In our tests on six undoped semimetals at 300 K, it had the wrong sign in four, and missed the measured coefficients by 9 to 177 μV/K. In later tests with the DFT code on ScAs and WSi₂, whose bands overlap by over 1 eV, it had the right signs, and missed their small coefficients by up to 7 μV/K. In our tests on 18 doped crystals with gaps under 1 eV in r²SCAN, it missed 76 measured coefficients by 24 μV/K in the median, and nine in ten by under 100. Our checks add no k-points between the lines that a note describes, so a value can occasionally be off by several times what they show, above all where many bands cross near an edge, as in a supercell."}, "notes": ["Each mass is that of one parabolic band with as many holes and the same conductivity or Seebeck coefficient. Those are of the holes alone, and count the undoped crystal's own among them.", "The values without an axis are for grains of all orientations side by side.", "While one sign of carrier conducts, the coefficient depends on how the relaxation time changes with energy, and not on its length. The second set of values has scattering in proportion to the density of states, which in doped crystals missed measurements by more, nearly always falling short, and sometimes had the wrong sign.", "The highest power factor is sought among the dopings of 10¹⁷ to 10²¹ per cm³ that give the coefficient the carriers' own sign, and leave the Fermi level within 0.5 eV of the gap.", "Doping only moves the Fermi level in the static crystal's bands, which is crude at 10²¹ per cm³. Phonon drag and polarons are left out, and whether the crystal can be so doped or so heated isn't calculated."], "caution": "Some of these results are doubtful; see the notes after them.", "values": {"net_doping_per_cm3": [1e+18, 1e+19, 1e+20, 1e+21], "seebeck_coefficient_microvolt_per_K": {"300 K": [14, 163, 71, null], "600 K": [-14, 36, 119, null], "900 K": [-19, 2, 116, null]}, "seebeck_coefficient_with_scattering_by_density_of_states_microvolt_per_K": {"300 K": [66, 138, 41, null], "600 K": [-8, 28, 74, null], "900 K": [-31, -17, 63, null]}, "seebeck_coefficient_by_axis_microvolt_per_K": {"a": {"300 K": [5, 159, 70, null], "600 K": [-26, 25, 118, null], "900 K": [-30, -9, 113, null]}, "b": {"300 K": [288, 212, 71, null], "600 K": [254, 235, 124, null], "900 K": [234, 225, 152, null]}, "c": {"300 K": [-211, 42, 83, null], "600 K": [-162, -128, 118, null], "900 K": [-138, -124, 60, null]}}, "conductivity_over_relaxation_time_1e18_per_ohm_m_s": {"300 K": [0.58, 1.0, 7.6, null], "600 K": [2.6, 2.7, 7.3, null], "900 K": [5.3, 5.3, 7.9, null]}, "conductivity_over_relaxation_time_by_axis_1e18_per_ohm_m_s": {"a": {"300 K": [1.3, 2.2, 17, null], "600 K": [6.1, 6.1, 16, null], "900 K": [12, 12, 18, null]}, "b": {"300 K": [0.21, 0.58, 4.8, null], "600 K": [0.82, 1.1, 4.5, null], "900 K": [1.5, 1.7, 4.3, null]}, "c": {"300 K": [0.21, 0.18, 1.3, null], "600 K": [1.0, 0.89, 1.4, null], "900 K": [2.1, 2.0, 1.8, null]}}, "undoped_seebeck_coefficient_microvolt_per_K": {"300 K": -23, "600 K": -20, "900 K": -21}, "undoped_seebeck_coefficient_with_scattering_by_density_of_states_microvolt_per_K": {"300 K": 40, "600 K": -13, "900 K": -33}, "undoped_seebeck_coefficient_by_axis_microvolt_per_K": {"a": {"300 K": -31, "600 K": -31, "900 K": -32}, "b": {"300 K": 296, "600 K": 256, "900 K": 235}, "c": {"300 K": -230, "600 K": -165, "900 K": -139}}, "undoped_conductivity_over_relaxation_time_1e18_per_ohm_m_s": {"300 K": 0.58, "600 K": 2.6, "900 K": 5.3}, "undoped_conductivity_over_relaxation_time_by_axis_1e18_per_ohm_m_s": {"a": {"300 K": 1.3, "600 K": 6.1, "900 K": 12}, "b": {"300 K": 0.18, "600 K": 0.8, "900 K": 1.5}, "c": {"300 K": 0.23, "600 K": 1.1, "900 K": 2.1}}, "undoped_carriers_of_each_sign_per_cm3": {"300 K": 3.3e+18, "600 K": 1.6e+19, "900 K": 3.5e+19}, "fermi_level_below_the_valence_band_top_eV": {"300 K": [-0.02, 0.01, 0.13, null], "600 K": [-0.02, 0.0, 0.12, null], "900 K": [-0.02, -0.01, 0.09, null]}, "conductivity_mass_in_electron_masses": {"300 K": [0.32, 0.33, 0.37, null], "600 K": [0.36, 0.37, 0.4, null], "900 K": [0.4, 0.41, 0.43, null]}, "seebeck_mass_in_electron_masses": {"300 K": [0.52, 0.52, 0.53, null], "600 K": [0.53, 0.53, 0.54, null], "900 K": [0.54, 0.54, 0.54, null]}, "highest_power_factor_over_relaxation_time_1e10_W_per_m_K2_s": {"300 K": 4.5, "600 K": 11, "900 K": 17}, "doping_at_that_power_factor_per_cm3": {"300 K": 4e+19, "600 K": 1e+20, "900 K": 3e+20}, "seebeck_coefficient_at_that_power_factor_microvolt_per_K": {"300 K": 120, "600 K": 106, "900 K": 103}, "gap_of_these_bands_eV": 0.07}, "structure": {"cell": {"a": 3.909, "b": 19.45, "c": 3.606}, "sites": [["Si", "4c", 0, 0.0371, 0.25], ["Si", "4c", 0, 0.6048, 0.25], ["Se", "4c", 0, 0.3201, 0.25]], "relaxed_in": "r²SCAN+rVV10", "starting_structure": "a calculated one from the Alexandria database"}, "ground_state": {"method": "r²SCAN+rVV10", "program": "dft", "energy_above_hull_meV_per_atom": 53, "magnetic_order": "none"}, "notes_on_the_results": {"notes": ["The undoped crystal's own electrons and holes change the coefficient by 10 μV/K or more up to 10¹⁹ per cm³ at 300 K, up to 10²⁰ at 600 K and up to 10²⁰ at 900 K, and the second set's often at heavier doping and lower temperature too. Those values, of which some even have their sign reversed, hang on the gap, and on giving electrons and holes the same relaxation time. r²SCAN usually makes a gap too narrow. HSE06 gives these bands a gap of 0.50 eV.", "The bands have a gap of 0.07 eV, against a gap of 0.07 eV without spin–orbit coupling. A narrow gap or an overlap can change much with the method, and these results with it.", "Within 0.3 eV of their top, the valence bands have maxima at the zone-boundary point k = (0, 1, 0) (one valley). Here k is in the reciprocal axes of the conventional cell. Valleys with a barrier of under 15 meV between them count as one. Where two bands cross, the interpolation can make the crossing look like a valley.", "The sums count the calculated bands' states within 1.2 eV of the band edges, with BoltzTraP2's limit on the Fermi function's argument (fd._FD_XMAX) set to 60. For the second set, our script finds the mean squared velocity at each energy in bins of 0.005 meV, on up to eight randomly shifted k-meshes.", "BoltzTraP2 interpolated the bands from 824 k-points that symmetry leaves distinct, and misses further points near the edges by about 1 meV. The crystal's lattice planes lie up to 9.7 Å apart, so each k-point near a band edge was put on a line of 16 across the zone, at right angles to those planes. As a check, the sums were repeated with lines of half as many, and with a Fourier series that is smoother from one line to the next, and on a coarser mesh of the interpolated bands, each time with other random shifts. That changes the given tables of Seebeck coefficients and conductivities by 1% or less, with a coefficient's size taken as at least 86 μV/K and at most 500.", "If the real crystal has a gap, even HSE06 may leave it too narrow or closed, since the structure was relaxed without one, which can move the bonds that set it.", "The undoped values hang on the gap, and the coefficient above all on the assumption that electrons and holes have the same relaxation time. At 300 K the two sets disagree even in its sign, so the bands alone don't settle it.", "A null Seebeck coefficient at one doping is where the Fermi level would lie over 0.5 eV beyond the gap, which wasn't calculated.", "The remaining notes are on the crystal's structure and ground state.", "The ground state's bands, in r²SCAN+rVV10, touch or overlap only slightly, and that functional can close a real gap."]}, "run_times": {"this_property": ["r²SCAN single point, 2 runs (6 atoms): 5 s (80 k-points) and 9 s (640 k-points) on 4 vCPUs (AMD EPYC).", "r²SCAN single point with band energies (6 atoms, 320 k-points, bands at 288 k-points): 5 s on 16 vCPUs (AMD EPYC).", "r²SCAN single point with band energies (6 atoms, 320 k-points, bands at 4 k-points): 6 s on 4 vCPUs (AMD EPYC).", "r²SCAN+SOC single point with band energies, 4 runs (6 atoms, 432 k-points): from 13 s (bands at 65 k-points) to 19 s (bands at 154 k-points) on 16 vCPUs, summing to 63 s.", "r²SCAN+SOC single point with band energies, 2 runs (6 atoms, 432 k-points, bands at 200 k-points): 72 to 74 s each on 4 vCPUs (Intel Xeon).", "BoltzTraP2, band interpolation and Boltzmann transport, 4 runs (6 atoms, 5 bands): from 33 s to 59 s (both of those: 824 irreducible k-points) on 4 vCPUs (AMD EPYC), summing to 3.2 min.", "BoltzTraP2, band interpolation and search for valleys (6 atoms, 5 bands, 430 irreducible k-points): 15 s on 4 vCPUs (AMD EPYC).", "Together these used 43 vCPU-minutes."]}}